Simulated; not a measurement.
{"formula": "SrSnV2O8", "space_group": "C2/c", "property": "point defect", "of": {"defect": "Sn on V's site"}, "method": {"name": "r²SCAN supercell at one k-point, searched from several starting structures in PBEsol, corrected for its size, and set against HSE06's band edges", "program": "VASP 6.6.1, with our DFT code for the band edges and the permittivity, and pydefect 0.10.1 for the correction"}, "notes": ["Charges from +3 to −1 were calculated, in a supercell of 96 atoms whose images lie 10.3 Å apart. There, at one mean-value k-point, away from Γ, VASP relaxed 18 defect structures with PBEsol, and then, with r²SCAN, the best at each charge that the defect held. A relaxation stops, often at its first step in the second functional, once it is predicted to gain under 4 meV more in the first or 8 meV in the second, and that gain is counted. One that runs out of steps may have up to 50 meV left. The size correction (after Kumagai and Oba) uses a static permittivity of 7.3 to 10.4 by axis.", "O₂ is taken as no richer than at 1000 K and 1 bar, and all else is at 0 K.", "Its structure at a charge of +1 isn't described here, and may differ by bonds that are broken or made. Only the nearest neighbours are listed, so longer bonds may be left out. In such a compound of V, HSE06's gap may be too wide as well as too narrow, and the levels' depths err with it. The edges' error also passes into the formation energies of charged states, and of those with a shallow or localised carrier.", "The remaining notes are on the crystal's structure and ground state.", "In our tests on thirteen oxides of pentavalent V, the gap in r²SCAN was from 13% narrower than the measured one to 30% wider, and more often wider."], "caution": "Some of these results are doubtful; see the notes after them.", "values": {"host_band_gap_eV": 4.86, "stable_charges": null, "transition_levels": [{"charges": "+2/+1", "above_valence_band_eV": null, "below_conduction_band_eV": null}, {"charges": "+1/0", "above_valence_band_eV": null, "below_conduction_band_eV": null}, {"charges": "0/-1", "above_valence_band_eV": 1.77, "below_conduction_band_eV": 3.08}], "formation_energy_with_fermi_level_at_valence_band_top_eV": {"+2": 1.59, "+1": null, "0": 3.71, "-1": 5.48}, "formation_energy_with_fermi_level_in_mid_gap_eV": 3.05, "growth_for_these_energies": {"favours_the_defect": "most", "chemical_potentials_from_elements_at_0_K_eV": {"Sn": -3.41, "V": -6.09}, "in_equilibrium_with": ["O₂ gas at 1000 K and 1 bar", "solid SnO₂ from the Materials Project", "solid Sr₂V₂O₇ from the Materials Project"]}, "opposite_growth": {"chemical_potentials_from_elements_at_0_K_eV": {"Sn": -2.91, "V": -5.17}, "in_equilibrium_with": ["solid SrV₂O₆ from the Materials Project", "solid SrV₄O₁₀ from the Materials Project"], "adds_to_formation_energy_eV": 0.42}, "unpaired_electrons": {"+2": 1, "+1": 0, "0": 1, "-1": 0}, "capture_of_a_carrier": {"charge_before": 0, "captures": "electron", "zero_phonon_line_eV": 3.08, "relaxation_energy_eV": 1.2, "mean_phonon_energy_meV": 57, "huang_rhys_factor": null, "classical_barrier_to_nonradiative_capture_eV": 0.73, "emission_peak_if_radiative_eV": 1.88, "emission_width_at_300_K_eV": 0.69}}, "structure": {"cell": {"a": 16.718, "b": 5.669, "c": 8.583, "beta": 118.91}, "sites": [["Sr", "4e", 0, 0.6724, 0.25], ["Sn", "4c", 0.25, 0.25, 0], ["V", "8f", 0.1404, 0.2327, 0.2611], ["O", "8f", 0.0396, 0.2804, 0.087], ["O", "8f", 0.1375, 0.0408, 0.8557], ["O", "8f", 0.1589, 0.4722, 0.4033], ["O", "8f", 0.2254, 0.2254, 0.2083]], "relaxed_in": "r²SCAN", "starting_structure": "a guess, made by putting other elements into another crystal's structure, and relaxing or resizing it with learned potentials"}, "ground_state": {"method": "r²SCAN", "program": "our DFT code", "energy_above_hull_meV_per_atom": 0, "magnetic_order": "none"}, "notes_on_the_results": {"notes": ["Aligned by the mean electrostatic potential, HSE06's valence-band top lies 0.72 eV below r²SCAN's, and its conduction-band bottom 0.49 eV above r²SCAN's, whose gap is 3.65 eV with the supercell's settings. These values leave out spin–orbit coupling, which hardly changes the ground state's gap. Unless it is said below, a deep level stays put while those edges move, so its depth changes by that edge's shift.", "At a charge of −1, it has 4 O at 1.92 to 1.97 Å, where V had 4 O at 1.65 to 1.76 Å. At a charge of 0, with one unpaired electron and 79% of the atoms' spin on one O, it has 4 O at 1.91 to 2.03 Å, where V had 4 O at 1.65 to 1.76 Å. At a charge of +2, with one unpaired electron and 94% of the atoms' spin on two O, it has 4 O at 1.87 to 2.12 Å, where V had 4 O at 1.65 to 1.76 Å (of which 1 O is now 2.30 Å away), and lies 1.0 Å off the site, and one O atom has moved 1.0 Å off its site, and two O have formed a bond of 1.38 Å.", "At a charge of 0 the defect can capture an electron from the conduction-band bottom, which frees 3.08 eV. The atoms then move, by 5.8 amu^½ Å in mass-weighted distance, and give 1.20 eV to phonons, so the emission peaks at 1.88 eV. Of that relaxation, 0.25 eV is the correction for the cell's size, mostly for the ions' polarisation beyond it. The motion and its forces are only those within the cell. By the forces that set off that motion, the phonons' mean energy is 57 meV, and so the Huang–Rhys factor is 21. That makes the band 0.62 eV wide at half its height in the cold, and 0.69 eV at 300 K. The two states' parabolas cross 0.73 eV up, which is the classical barrier to capture without light. Any error in HSE06's gap passes into these energies. Stiff modes rule the phonons' mean energy, and far softer ones the atoms' motion, so that Huang–Rhys factor can't be trusted. The electron is taken from its band's edge, though by this method it first traps itself in this crystal, by 0.58 eV, which would lower the zero-phonon line by as much. In our tests in GaN, this method's emission peaks were 0.15 to 0.9 eV too low.", "The closed shell at a charge of +1 came out unstable beside a stable open one, from whose structure it wasn't started. So a lower form or spin of it may have been missed, and its energy and levels aren't settled.", "These numbers aren't settled, and are only for information. The charges that came out stable are +2, 0 and −1. With the Fermi level at the valence-band top, the formation energy came out at 2.77 eV at a charge of +1. Counted from the valence-band top, the runs put the level (+2/0) at 1.06 eV.", "With the Fermi level at the valence-band top, the formation energy is 3.19 eV at a charge of +3. By these runs that charge is never stable, and in a larger cell the defect may not keep it."], "on_the_method": {"known_error": "This sort of defect wasn't checked systematically, but donors' levels deeper than 0.1 eV were 0.4 eV from measured ones on average, and anion vacancies' 0.6 eV; formation energies were 0.5 eV off for Schottky and Frenkel pairs, nearly all in halides, and a like calculation of neutral oxygen vacancies was 0.8 eV off."}}, "run_times": {"this_property": ["Our DFT code, HSE06 single point with band energies (24 atoms, 16 k-points, bands at 2 k-points): 61 s on 16 vCPUs (Intel Xeon).", "Our DFT code, r²SCAN single point with band energies (24 atoms, 60 k-points, bands at 4 k-points): 9 s on 16 vCPUs (Intel Xeon).", "Our DFT code, r²SCAN DFPT Γ-point phonons, permittivity and Born charges with their ground state (24 atoms, 24 k-points, further k-points of its own for the field's response): 54 s on 16 vCPUs (Intel Xeon).", "pydefect, finite-size charge corrections, 22 runs: 2 to 4 s each on 4 vCPUs, summing to 58 s.", "Its runs, timed or not, include those on the perfect crystal, and any on an element, but not those behind its hull of competing phases."]}}